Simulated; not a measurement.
{"property": "how strain changes a hop's barrier", "host": "zinc-blende GaP", "formula": "GaP", "defect": "an interstitial Si", "symbol": "Si_i", "method": "Plane-wave PAW DFT, in a supercell of 256 sites with one k-point away from Γ, Gaussian smearing of 0.01 eV and no symmetry, at 0 K and without vibrations, dispersion or spin–orbit coupling. The starts are the lowest form and the highest saddle of the lowest path for long-range travel that a search with elastic bands had found in r²SCAN, without strain and with an older build. r²SCAN relaxed the atoms to 0.005 eV/Å without strain, and to 0.01 at each strain of the series. The saddle, to twice those forces, came from a minimum-mode search that tested its curvature and order once but not its ends, and was mostly followed by relaxations across that mode and our own Newton steps along it. HSE06 and PBEsol each moved the atoms again, without strain. Each method has its own lattice and elastic constants, and its cutoff's middle is 450 eV in r²SCAN, 390 eV in HSE06 and 390 eV in PBEsol. Each relaxed cell was searched for lower electronic states. A strained one starts from the unstrained structure and magnetic order, so another form may come lower under strain. Dipoles come from the stress less the perfect supercell's, averaged over the defect's own symmetry. Charged formation energies have Kumagai and Oba's correction, with r²SCAN's static permittivity and its slope in the strain. Their dipoles take the band edge's own slope, in place of the program's estimated offset. A barrier is a plain difference of energies.", "known_error": "This kind missed its check against measurements. The main methods missed five measured migration volumes, all small, by 93% of their mean size on average. Only one was in a host with a gap, germanium, where r²SCAN has the right sign but over twice the size. No saddle's anisotropy was checked. A migration volume can depend on the supercell's size, mostly in oxides and Ge. In r²SCAN a larger supercell changed 13 of 77 migration volumes by over 10% and 0.5 Å³, with a median of 19% among those. Ten of them were among the 32 in oxides, and two among the five in Ge.", "definitions": "Strain and stress are positive in tension. The conventional cell's a lies along x and its b in the plane of x and y, and tensors are listed as xx, yy, zz, yz, xz and xy. The elastic dipole is minus the formation energy's slope in the strain, with the atoms' chemical potentials fixed. The relaxation volume is that energy's slope in the pressure, where 1 Å³ is 6.24 meV/GPa. It's the crystal's change of volume at a fixed number of sites. An atom's listed neighbours are only its nearest, and may leave out bonds that are over about a tenth longer. A charged defect's values depend on where its electrons go, and have the Fermi level tied to the valence band's top unless they name the conduction band. Where a strain splits either edge, dipoles and slopes take its mean. The barrier is the saddle's energy over the lowest form's, which needn't lie beside it, and leaves out the defect's formation. The migration dipole is the saddle's less the mean over the lowest form's orientations, and a positive migration volume means that pressure raises the barrier. Under biaxial strain the crystal is a film on the named plane with a free face, and under uniaxial stress a bar along the named direction with free sides, both by linear elasticity. Slopes are for the printed orientation under each equivalent plane or direction. The series takes at each sign the one that lowers the energy most, as if the defect could turn, and does so for the form and the saddle separately, so it gives the easiest copy of this hop, which needn't be enough for long-range travel. The barrier's slopes hold only while a strain splits the lowest form's orientations by less than kT.", "notes": ["Another saddle on the path lay within 0.15 eV of this one, and could become the highest under strain.", "Another form lay within 0.15 eV of the lowest, and could fall below it under strain.", "This charge needn't be the stable one at a given Fermi level."], "host_crystal": {"space_group": "F-43m", "a_b_c_Å": {"r²SCAN": [5.452, 5.452, 5.452], "HSE06": [5.465, 5.465, 5.465], "PBEsol": [5.438, 5.438, 5.438]}, "volume_per_atom_Å3": {"r²SCAN": 20.26, "HSE06": 20.4, "PBEsol": 20.1}, "bulk_modulus_GPa": {"r²SCAN": 88, "HSE06": 88, "PBEsol": 85}, "elastic_constants_in_r²SCAN_GPa": {"C11": 142, "C12": 61, "C44": 73}, "band_gap_eV": {"r²SCAN": 1.85, "HSE06": 2.27, "PBEsol": 1.46}, "gap_under_pressure_meV_per_GPa": {"r²SCAN": -19.1, "HSE06": -20.1, "PBEsol": -21.1}}, "lowest_form": {"charge": 2, "net_spin_μB": 0, "structure_in_r²SCAN": {"point_group_within_0.04_Å": "-43m", "in_words": "One Si lies between the sites, with 4 P at 2.35 Å.", "nearest_atoms_Å": ["Si 0.00 0.00 0.00", "P -1.36 -1.36 1.36", "P 1.36 1.36 1.36", "P 1.36 -1.36 -1.36", "P -1.36 1.36 -1.36"]}, "Bader_charges_and_volumes_in_r²SCAN": "Si +0.90 e and 12.9 Å³; the perfect host's Ga +0.92 e and 14.7 Å³; the perfect host's P -0.92 e and 25.8 Å³", "elastic_dipole_eV": {"r²SCAN": [12.0, 12.0, 12.0, 0.0, 0.0, 0.0], "HSE06": [11.9, 11.9, 11.9, 0.0, 0.0, 0.0], "PBEsol": [11.5, 11.5, 11.5, 0.0, 0.0, 0.0]}, "relaxation_volume_Å3": {"r²SCAN": 21.9, "HSE06": 21.8, "PBEsol": 21.8}, "relaxation_volume_with_the_Fermi_level_at_the_conduction_band_Å3": {"r²SCAN": 15.8, "HSE06": 15.3, "PBEsol": 15.0}}, "saddle": {"charge": 2, "net_spin_μB": 0, "structure_in_r²SCAN": {"point_group_within_0.04_Å": "m", "in_words": "One Si has 3 P at 2.26 to 2.28 Å and 1 Ga at 2.35 Å, and lies 0.52 Å from a site of Ga, which in the perfect crystal has 4 neighbours at a mean 2.36 Å. One Ga lies between the sites, with 1 Si at 2.35 Å, 1 P at 2.38 Å, 1 Ga at 2.44 Å and 2 P at 2.62 Å. The host's other largest moves are Ga by 0.53 Å, P by 0.47 Å and P by 0.39 Å.", "nearest_atoms_Å": ["Si 0.82 0.13 -0.83", "Ga -0.82 -0.13 0.83", "P -0.66 -0.91 -2.17", "P 2.17 -0.91 0.66", "P 1.91 1.83 -1.91", "P -0.98 2.24 0.98", "Ga -2.39 0.89 2.39", "P -3.38 -0.72 0.73", "P -0.73 -0.72 3.38", "P -3.69 2.14 3.69"]}, "Bader_charges_and_volumes_in_r²SCAN": "Si +1.67 e and 11.7 Å³; Ga +0.45 e and 14.9 Å³", "elastic_dipole_eV": {"r²SCAN": [10.6, 13.5, 10.6, 8.3, -2.7, -8.3], "HSE06": [10.0, 12.9, 10.0, 8.3, -2.3, -8.3], "PBEsol": [10.2, 12.6, 10.2, 7.7, -2.7, -7.7]}, "relaxation_volume_Å3": {"r²SCAN": 21.1, "HSE06": 20.0, "PBEsol": 20.8}, "relaxation_volume_with_the_Fermi_level_at_the_conduction_band_Å3": {"r²SCAN": 14.9, "HSE06": 13.6, "PBEsol": 14.0}}, "hop": {"largest_moves_between_its_ends": "Ga by (-0.6, -2.4, 0.6) Å and P by (0.8, -0.7, -0.8) Å", "barrier_eV": {"r²SCAN": 1.01, "HSE06": 1.06, "PBEsol": 1.09}, "migration_dipole_eV": {"r²SCAN": [-1.4, 1.4, -1.4, 8.3, -2.7, -8.3], "HSE06": [-1.9, 1.0, -1.9, 8.3, -2.3, -8.3], "PBEsol": [-1.3, 1.1, -1.3, 7.7, -2.7, -7.7]}, "migration_volume_Å3": {"r²SCAN": -0.9, "HSE06": -1.7, "PBEsol": -1.0}, "slopes_of_the_barrier": {"meV_per_%_of_biaxial_strain": {"(0 0 1), (1 0 0)": {"r²SCAN": -12, "HSE06": -7, "PBEsol": -9}, "(0 1 0)": {"r²SCAN": 41, "HSE06": 47, "PBEsol": 36}}, "meV_per_%_of_strain_under_uniaxial_stress": {"[1 1 0], [0 1 -1]": {"r²SCAN": 79, "HSE06": 81, "PBEsol": 74}, "[1 -1 0], [0 1 1]": {"r²SCAN": -91, "HSE06": -88, "PBEsol": -83}, "[1 0 -1]": {"r²SCAN": -7, "HSE06": -1, "PBEsol": -10}, "[1 0 1]": {"r²SCAN": 47, "HSE06": 47, "PBEsol": 46}}}, "classical_rates_with_an_assumed_prefactor_of_1e13_per_s": {"at_400_°C": {"log10_of_hops_per_s": {"r²SCAN": 5.5, "HSE06": 5.1, "PBEsol": 4.8}, "factor_at_1_GPa_of_pressure": {"r²SCAN": 1.1, "HSE06": 1.2, "PBEsol": 1.1}, "range_of_the_methods_in_decades": 0.6}}}, "agreement_of_the_methods": "Each of the defect's volumes and slopes has 3 methods. Of the 11 that aren't close to zero, they agree on every sign, and their range is a median 9% of the largest size.", "series_in_r²SCAN": {"hydrostatic_pressure": {"volume_change_%": [-1.5, 0.0, 1.5], "pressure_GPa": [1.36, 0.0, -1.27], "lowest_form": {"mean_distance_from_Si_to_its_4_nearest_P_Å": [2.348, 2.355, 2.362]}, "saddle": {"mean_distance_from_Si_to_its_3_nearest_P_Å": [2.258, 2.267, 2.275]}, "barrier_eV": [0.999, 1.006, 1.013]}, "biaxial_strain_on_(0 0 1)_unless_another_is_named": {"strain_%": [-2.0, -1.0, 0.0, 1.0, 2.0], "stress_GPa": [-3.24, -1.57, 0.0, 1.46, 2.83], "volume_change_per_unit_strain": 1.15, "lowest_form": {"mean_distance_from_Si_to_its_4_nearest_P_Å": [2.344, 2.35, 2.355, 2.36, 2.366]}, "saddle": {"plane": ["(0 1 0)", "(0 1 0)", null, "(0 0 1)", "(0 0 1)"], "mean_distance_from_Si_to_its_3_nearest_P_Å": [2.252, 2.26, 2.267, 2.274, 2.282]}, "barrier_eV": [0.92, 0.964, 1.006, 0.994, 0.981]}, "uniaxial_stress_along_[1 1 0]_unless_another_is_named": {"strain_%": [-1.0, 0.0, 1.0], "stress_GPa": [-1.52, 0.0, 1.45], "volume_change_per_unit_strain": 0.56, "lowest_form": {"mean_distance_from_Si_to_its_4_nearest_P_Å": [2.352, 2.355, 2.358]}, "saddle": {"direction": ["[1 1 0]", null, "[1 -1 0]"], "mean_distance_from_Si_to_its_3_nearest_P_Å": [2.263, 2.267, 2.27]}, "barrier_eV": [0.929, 1.006, 0.915]}}, "run_times": ["r²SCAN relaxation and search for lower states of the perfect supercell, in the DFT code (256 atoms): 176 s on 32 vCPUs (AMD EPYC).", "r²SCAN relaxation and search for lower states, in the DFT code (257 atoms): 373 s on 32 vCPUs (Intel Xeon).", "r²SCAN relaxations and searches for lower states under strain of the perfect supercell, in the DFT code, 5 runs (256 atoms): 316 to 649 s each on 32 vCPUs (AMD EPYC).", "r²SCAN relaxations and searches for lower states under strain, in the DFT code (257 atoms): 1,974 s on 32 vCPUs (Intel Xeon).", "r²SCAN saddle search and search for lower states, in the DFT code (257 atoms): 2,015 s on 32 vCPUs (Intel Xeon).", "r²SCAN saddle searches and searches for lower states under strain, in the DFT code (257 atoms): 2,526 s on 32 vCPUs (Intel Xeon).", "HSE06 relaxation and search for lower states of the perfect supercell, in the DFT code (256 atoms): 56 s on one H200.", "HSE06 relaxation and search for lower states, in the DFT code (257 atoms): 3,367 s on 32 vCPUs (AMD EPYC 9755).", "HSE06 saddle search and search for lower states, in the DFT code (257 atoms): 3,615 s on 32 vCPUs (AMD EPYC 9755).", "PBEsol relaxation and search for lower states of the perfect supercell, in the DFT code (256 atoms): 196 s on 16 vCPUs (AMD EPYC).", "PBEsol relaxation and search for lower states, in the DFT code (257 atoms): 273 s on 16 vCPUs (Intel Xeon 6975P-C).", "PBEsol saddle search and search for lower states, in the DFT code (257 atoms): 337 s on 16 vCPUs (AMD EPYC)."]}